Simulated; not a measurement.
{"formula": "TiOCl", "space_group": "Pmmn", "property": "relaxed structure and ground state", "method": {"name": "PBE+D3", "program": "dft", "in_general": "The crystal is relaxed with density functional theory in a plane-wave PAW code, using PBE+D3, with spin. That is PBE, a GGA functional, with the D3(BJ) correction for dispersion forces. DFT starts from a learned potential's guess (PET-MAD or PET-OMat) where that lies near the starting structure, and from the starting structure too where the guess goes far. A few collinear magnetic orders are tried wherever a moment survives, and the relaxation keeps the starting symmetry unless such an order lowers it. All this is at 0 K, for perfectly ordered crystals, without zero-point energy, spin–orbit coupling or a Hubbard U."}, "structure": {"origin_choice": 2, "cell": {"a": 3.224, "b": 3.983, "c": 7.473}, "sites": [["Ti", "2a", 0.25, 0.25, 0.0941], ["O", "2b", 0.25, 0.75, 0.0821], ["Cl", "2b", 0.25, 0.75, 0.6673]], "relaxed_in": "PBE+D3", "starting_structure": "a measured one from the Crystallography Open Database", "before_relaxation": {"space_group": "Pmmn", "origin_choice": 2, "cell": {"a": 3.361, "b": 3.786, "c": 8.045}, "sites": [["Ti", "2a", 0.25, 0.25, 0.1193], ["O", "2b", 0.25, 0.75, 0.0554], ["Cl", "2b", 0.25, 0.75, 0.668]]}}, "values": {"volume_Å3_per_atom": 15.99, "density_g_per_cm3": 3.44, "formation_energy_eV_per_atom": -2.369, "band_gap_eV": 0.0, "magnetic_order": "none"}, "measured": ["Measured at an unlisted temperature: a = 3.361 Å, b = 3.786 Å and c = 8.045 Å (Zhurnal Neorganicheskoi Khimii 35, 1945, 1990; COD 1534961). The relaxed volume is 6.3% smaller. In the measured cell, the relaxed fractional coordinates put every atom within 0.22 Å of its measured place."], "notes_on_the_results": {"notes": ["Relaxed TiOCl: space group Pmmn, 6 atoms in the primitive cell, 15.99 Å³ per atom, 3.44 g/cm³", "Neighbours: Ti has 4 O (2 at 1.99 and 2 at 2.08 Å) and 2 Cl at 2.40 Å [TiO₄Cl₂ octahedron, angles 84 to 102°]. O has 4 Ti (2 at 1.99 and 2 at 2.08 Å). Cl has 2 Ti at 2.40 Å (84° apart). The shortest Ti–Ti distance is 2.92 Å.", "The strongest bonds, judged by their lengths, form layers, and the shortest contact between those is Cl–Cl at 3.58 Å.", "DFT ends in this structure both from the starting structure and from a learned potential's guess.", "Formation energy: −2.369 eV per atom, from ω-Ti (space group P6/mmm; PBE+D3 puts this form 15 meV per atom lower than hcp Ti), O₂ molecules and Cl₂ molecules.", "Magnetism: no moments. No lower state came from starting with parallel or opposed spins.", "Band gap (PBE+D3): none, so it is a metal. The density of states at the Fermi level, averaged over about 0.1 eV, is 0.54 per eV per atom."]}, "run_times": {"this_calculation": ["PBE+D3 single point, 13 runs: from 5 s (6 atoms, 210 k-points, spin-polarised, light settings) to 14 s (12 atoms, 108 k-points, spin-polarised, light settings) on 4 vCPUs, summing to 1.8 min.", "PBE+D3 relaxation, 2 runs (6 atoms): 20 s (144 k-points, spin-polarised, 6 steps) and 24 s (378 k-points, 9 steps) on 4 vCPUs (Intel Xeon).", "PBE+D3 relaxation, 3 runs (6 atoms): from 7 s (900 k-points, 6 steps) to 22 s (378 k-points, spin-polarised, 10 steps) on 16 vCPUs, summing to 39 s.", "PBE+D3 single point with band energies (6 atoms, 432 k-points, bands at 394 k-points): 21 s on 4 vCPUs (Intel Xeon).", "s-dftd3, D3 dispersion energies at several volumes (6 atoms): 1 s on 4 vCPUs (Intel Xeon).", "Together these used 22 vCPU-minutes."]}}